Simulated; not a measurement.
{"formula": "RbPHS3", "space_group": "C2/m", "property": "Bader charges", "method": {"name": "r²SCAN, with Bader's analysis of the density", "program": "our DFT code", "known_error": "In our tests on over 100 crystals, our DFT code's and VASP's mean charges of an element differed by 0.01 e in the median, and by about 0.3 e at most, in perchlorates, where our DFT code's match a calculation with all the electrons."}, "notes": ["Sites are numbered by element in the order of the structure's list, and are given only where an element's atoms differ by 0.05 e or more.", "A Bader charge is not an oxidation state: in a salt it's usually smaller, and in an alloy it also counts how the atoms share the space.", "Our own script averages the atoms' charges, and gives any maximum of the density on a bond between two like atoms of a non-metal or metalloid to those atoms.", "The remaining notes are on the crystal's structure and ground state.", "The gap in r²SCAN is typically 20 to 30% too narrow, by our tests."], "values": {"mean_charges_e": {"Rb": 0.85, "P": 1.4, "H": 0.25, "S": -0.83}, "charges_of_unlike_sites_e": {"S1": -0.99, "S2": -0.76}, "mean_basin_volumes_Å3": {"Rb": 28.7, "P": 10.9, "H": 3.9, "S": 32.8}}, "structure": {"cell": {"a": 12.401, "b": 7.127, "c": 6.65, "beta": 103.97}, "sites": [["Rb", "4i", 0.1966, 0, 0.6951], ["P", "4i", 0.4721, 0, 0.3249], ["H", "4g", 0, 0.2741, 0], ["S", "4i", 0.3077, 0, 0.2341], ["S", "8j", 0.0476, 0.2618, 0.2523]], "relaxed_in": "r²SCAN", "starting_structure": "a calculated one from the Alexandria database"}, "ground_state": {"method": "r²SCAN", "program": "our DFT code", "energy_above_hull_meV_per_atom": 0, "magnetic_order": "none"}, "run_times": {"this_property": ["Our DFT code, r²SCAN single point with Bader charges (12 atoms, 135 k-points): 17 s on 4 vCPUs (AMD EPYC)."]}}